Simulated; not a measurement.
{"formula": "Sr2Ga2Sn3", "space_group": "C2/m", "property": "Bader charges", "method": {"name": "r²SCAN, with Bader's analysis of the density", "program": "our DFT code", "known_error": "In our tests on over 100 crystals, our DFT code's and VASP's mean charges of an element differed by 0.01 e in the median, and by about 0.3 e at most, in perchlorates, where our DFT code's match a calculation with all the electrons."}, "notes": ["Sites are numbered by element in the order of the structure's list, and are given only where an element's atoms differ by 0.05 e or more.", "A Bader charge is not an oxidation state: in a salt it's usually smaller, and in an alloy it also counts how the atoms share the space.", "Our own script averages the atoms' charges, and gives any maximum of the density on a bond between two like atoms of a non-metal or metalloid to those atoms.", "Electrons between the atoms, as in an electride, count as an atom's unless the density has a maximum there.", "The values leave out spin–orbit coupling."], "values": {"mean_charges_e": {"Sr": 1.35, "Ga": -0.35, "Sn": -0.66}, "charges_of_unlike_sites_e": {"Sn1": -0.7, "Sn2": -0.64}, "mean_basin_volumes_Å3": {"Sr": 20.5, "Ga": 23.1, "Sn": 34.4}}, "structure": {"cell": {"a": 11.777, "b": 4.547, "c": 7.398, "beta": 105.79}, "sites": [["Sr", "4i", 0.3623, 0, 0.224], ["Ga", "4i", 0.0908, 0, 0.4319], ["Sn", "2a", 0, 0, 0], ["Sn", "4i", 0.3352, 0, 0.7207]], "relaxed_in": "r²SCAN", "starting_structure": "a calculated one from the Alexandria database"}, "ground_state": {"method": "r²SCAN", "program": "our DFT code", "energy_above_hull_meV_per_atom": 56, "magnetic_order": "none"}, "run_times": {"this_property": ["Our DFT code, r²SCAN single point with Bader charges (7 atoms, 576 k-points): 10 s on 16 vCPUs (AMD EPYC)."]}}